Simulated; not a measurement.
{"formula": "SnBiAs2", "space_group": "R3m", "property": "Mössbauer parameters", "of": {"nucleus": "119Sn"}, "method": {"name": "r²SCAN+rVV10", "program": "dft", "known_error": "In our tests its isomer shifts missed 27 measured ones by 0.12 mm/s on average, and its splittings were typically a quarter off, and too large for tin(II)."}, "notes": ["The parameters are for atoms at rest. Velocities are for the γ ray of 23.87 keV. The splitting has the sign of eQVzz, for the excited level's tabulated quadrupole moment Q of −132 mb (Stone, IAEA, INDC(NDS)-0833, 2021).", "The isomer shift is against CaSnO₃ or SnO₂, from the density at the nucleus by a straight line that is fitted to the measured shifts of 27 sites. How well it ranks similar crystals hasn't been tested.", "Spin–orbit coupling is left out, which can move the gradients at and beside Sn and Bi. In our tests it moved some heavy elements' by next to nothing, and Bi's in Bi₂Se₃ by over half."], "structure": {"cell": {"a": 4.009, "c": 23.02}, "sites": [["Sn", "3a", 0, 0, 0], ["Bi", "3a", 0, 0, 0.167], ["As", "3a", 0, 0, 0.5693], ["As", "3a", 0, 0, 0.7288]], "relaxed_in": "r²SCAN+rVV10", "starting_structure": "a calculated one from the Alexandria database"}, "values": {"sites": {"Sn": {"isomer_shift_mm_per_s": 2.52, "quadrupole_splitting_mm_per_s": null}}}, "ground_state": {"method": "r²SCAN+rVV10", "program": "dft", "energy_above_hull_meV_per_atom": 117, "magnetic_order": "none"}, "notes_on_the_results": {"notes": ["At Sn the calculation gives a quadrupole splitting of 0.00 mm/s, from Vzz = +0.013 along c and η = 0 (a coarser mesh of k-points changes it by 0.01 mm/s), with Vzz in 10²¹ V/m². The mesh changes the quadrupole splitting by more than its size, so it isn't given as a value.", "By Löwdin's projections, Sn's valence shell holds 1.58 s and 2.16 p electrons, of which the p orbital along the axis of Vzz holds 0.76 electrons, and the two across it 0.70 each on average. These counts move charge from anions to cations, so they compare only between sites with like neighbours, and to about 0.03 electron. In our tests an imbalance of under 0.2 electron followed the gradient poorly. In a few test crystals an s electron was worth about +3.6 mm/s of shift, and a p electron −0.4."]}, "run_times": {"this_property": ["r²SCAN+rVV10 single point with electric field gradients, 2 runs (4 atoms): 21 s (4,000 k-points) and 41 s (10,800 k-points) on 16 vCPUs (Intel Xeon).", "r²SCAN+rVV10 single point (4 atoms, 2,646 k-points): 20 s on 16 vCPUs (Intel Xeon).", "Together these used 22 vCPU-minutes."]}}